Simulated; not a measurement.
{"formula": "TiSn3O8", "space_group": "Immm", "property": "Seebeck coefficient against doping and temperature", "of": {"carriers": "holes"}, "method": {"name": "Boltzmann equation at a constant relaxation time, on r²SCAN's bands with spin–orbit coupling", "program": "The DFT code and BoltzTraP2 26.3.1"}, "notes": ["BoltzTraP2 interpolated the bands from 134 k-points that symmetry leaves distinct, and misses further points near the edges by about 1 meV.", "Each mass is that of one parabolic band with as many holes and the same conductivity or Seebeck coefficient.", "The values without an axis are for grains of all orientations side by side.", "While one sign of carrier conducts, the coefficient depends on how the relaxation time changes with energy, and not on its length. The second set of values has scattering in proportion to the density of states, which in doped crystals missed measurements by more, nearly always falling short, and sometimes had the wrong sign.", "The highest power factor is sought among the dopings of 10¹⁷ to 10²¹ per cm³ that give the coefficient the carriers' own sign, and leave the Fermi level within 0.5 eV of the gap.", "Doping only moves the Fermi level in the static crystal's bands, which is crude at 10²¹ per cm³. Phonon drag and polarons are left out, and whether the crystal can be so doped or so heated isn't calculated.", "The remaining notes are on the crystal's structure and ground state.", "The gap in r²SCAN is typically 20 to 30% too narrow, by our tests."], "caution": "Some of these results are doubtful; see the notes after them.", "values": {"net_doping_per_cm3": [1e+18, 1e+19, 1e+20, 1e+21], "seebeck_coefficient_microvolt_per_K": {"300 K": [554, 358, 173, 52], "600 K": [649, 451, 258, 100], "900 K": [707, 509, 313, 140]}, "seebeck_coefficient_with_scattering_by_density_of_states_microvolt_per_K": {"300 K": [500, 305, 128, 22], "600 K": [591, 393, 202, 50], "900 K": [643, 445, 250, 78]}, "seebeck_coefficient_by_axis_microvolt_per_K": {"a": {"300 K": [555, 358, 173, 54], "600 K": [652, 454, 261, 106], "900 K": [712, 514, 319, 146]}, "b": {"300 K": [556, 359, 174, 53], "600 K": [651, 453, 260, 101], "900 K": [708, 510, 315, 140]}, "c": {"300 K": [553, 356, 170, 49], "600 K": [645, 447, 253, 94], "900 K": [700, 502, 307, 133]}}, "conductivity_over_relaxation_time_1e18_per_ohm_m_s": {"300 K": [0.017, 0.17, 1.6, 14], "600 K": [0.016, 0.15, 1.5, 13], "900 K": [0.014, 0.14, 1.4, 12]}, "conductivity_over_relaxation_time_by_axis_1e18_per_ohm_m_s": {"a": {"300 K": [0.014, 0.14, 1.4, 12], "600 K": [0.013, 0.13, 1.3, 11], "900 K": [0.012, 0.12, 1.2, 11]}, "b": {"300 K": [0.019, 0.19, 1.8, 16], "600 K": [0.017, 0.17, 1.7, 15], "900 K": [0.016, 0.16, 1.6, 14]}, "c": {"300 K": [0.018, 0.18, 1.8, 14], "600 K": [0.016, 0.16, 1.6, 13], "900 K": [0.014, 0.14, 1.4, 12]}}, "fermi_level_below_the_valence_band_top_eV": {"300 K": [-0.1, -0.04, 0.03, 0.2], "600 K": [-0.26, -0.14, -0.01, 0.18], "900 K": [-0.45, -0.27, -0.08, 0.16]}, "conductivity_mass_in_electron_masses": {"300 K": [1.7, 1.7, 1.7, 2.0], "600 K": [1.8, 1.8, 1.8, 2.1], "900 K": [2.0, 2.0, 2.0, 2.3]}, "seebeck_mass_in_electron_masses": {"300 K": [1.6, 1.6, 1.6, 1.8], "600 K": [1.7, 1.7, 1.7, 1.8], "900 K": [1.7, 1.7, 1.8, 1.8]}, "highest_power_factor_over_relaxation_time_1e10_W_per_m_K2_s": {"300 K": 5.1, "600 K": 14, "900 K": 24}, "doping_at_that_power_factor_per_cm3": {"300 K": 2e+20, "600 K": 5e+20, "900 K": 9e+20}, "seebeck_coefficient_at_that_power_factor_microvolt_per_K": {"300 K": 136, "600 K": 135, "900 K": 144}, "gap_of_these_bands_eV": 2.47}, "structure": {"cell": {"a": 6.291, "b": 6.669, "c": 6.681}, "sites": [["Ti", "2a", 0, 0, 0], ["Sn", "2b", 0, 0.5, 0.5], ["Sn", "4f", 0.2492, 0.5, 0], ["O", "4g", 0, 0.2997, 0], ["O", "4h", 0, 0.1964, 0.5], ["O", "8m", 0.2392, 0, 0.1906]], "relaxed_in": "r²SCAN", "starting_structure": "an ordered model of a disordered alloy, made by putting other elements into a structure from the Materials Project or the Crystallography Open Database and relaxing it with the learned potential PET-OMat"}, "ground_state": {"method": "r²SCAN", "program": "dft", "energy_above_hull_meV_per_atom": 28, "magnetic_order": "none"}, "notes_on_the_results": {"notes": ["The bands have a gap of 2.47 eV, against a gap of 2.47 eV without spin–orbit coupling.", "Within 0.3 eV of their top, the valence bands have maxima at Γ (one valley)."], "on_the_method": {"known_error": "In our only tests with gaps over 1 eV in r²SCAN, on three oxides and TiCoSb, whose gaps reach 2.2 eV, it fell short of all 14 measured coefficients, typically by a third."}}, "run_times": {"this_property": ["r²SCAN+SOC single point with band energies, 3 runs (12 atoms, 4×4×4 k-mesh): from 7 s (bands at 13 k-points) to 17 s (bands at 106 k-points) on 16 vCPUs (AMD EPYC), summing to 33 s.", "BoltzTraP2, band interpolation and Boltzmann transport (12 atoms, 12 bands, 134 irreducible k-points): 8 s on 4 vCPUs (AMD EPYC).", "BoltzTraP2, band interpolation and search for valleys (12 atoms, 12 bands, 134 irreducible k-points): 3 s on 4 vCPUs (AMD EPYC).", "Together these used 9.5 vCPU-minutes."]}}